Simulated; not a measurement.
{"formula": "KPu(SO4)2", "space_group": "P-1", "property": "refractive index and optical absorption", "method": {"name": "r²SCAN by independent particles, moved to HSE06's gap, without excitons, local fields, phonons or spin–orbit coupling", "program": "dft", "known_error": "We have no test on magnets, and in our tests on 54 other crystals with direct gaps over 1.2 eV, it missed the refractive index measured below the gap by 3% on average."}, "notes": ["Spin–orbit coupling, which is left out, splits a partly filled f shell, and may change the gap and this spectrum markedly.", "The onsets share the error of HSE06's gap. We have no test on such magnets, and in our tests on four magnetic dioxides of actinides HSE06 missed the measured gap by 0.3 eV on average.", "Coordinates of k are in the reciprocal axes of the conventional cell.", "The remaining notes are on the crystal's structure and ground state.", "A partly filled 5f shell has several states in r²SCAN, and a calculation can end in one that is up to 0.1 eV per atom above the lowest, with another gap and another ranking of the magnetic orders.", "r²SCAN puts the filled 5f levels of plutonium too high and the empty ones too low, so the real gap may be much wider than r²SCAN's, as it was by 1.5 to 2 eV in our tests of three dioxides.", "With spin–orbit coupling a gap in r²SCAN is usually too narrow, so it needn't be nearer the real one than the gap without.", "r²SCAN can choose the wrong magnetic order, or give one to a crystal that really has none."], "caution": "Some of these results are doubtful; see the notes after them.", "structure": {"cell": {"a": 5.399, "b": 6.962, "c": 8.429, "alpha": 86.39, "beta": 87.75, "gamma": 88.07}, "sites": [["K", "2i", 0.2438, 0.1521, 0.3169], ["Pu", "2i", 0.1871, 0.315, 0.8007], ["S", "2i", 0.2606, 0.6708, 0.4274], ["S", "2i", 0.2798, 0.8028, 0.9515], ["O", "2i", 0.0343, 0.8008, 0.4174], ["O", "2i", 0.1178, 0.6425, 0.9156], ["O", "2i", 0.169, 0.8837, 0.0968], ["O", "2i", 0.2433, 0.5369, 0.299], ["O", "2i", 0.2644, 0.574, 0.5868], ["O", "2i", 0.2885, 0.9496, 0.818], ["O", "2i", 0.4652, 0.2746, 0.0212], ["O", "2i", 0.4843, 0.7878, 0.3978]], "relaxed_in": "r²SCAN", "starting_structure": "a guess, made by putting other elements into another crystal's structure, and relaxing or resizing it with learned potentials"}, "values": {"refractive_index_at_long_wavelengths": 1.66, "electronic_permittivity": 2.75, "refractive_index_at_589_nm": 1.67, "refractive_index_at_589_nm_by_polarisation": {"at 22° from b": 1.65, "at 37° from a": 1.68, "at 38° from c": 1.69}, "birefringence_at_long_wavelengths": 0.037, "birefringence_at_589_nm": 0.041, "abbe_number": 70, "onset_of_direct_absorption_at_1_per_μm_eV": 3.59, "onset_above_band_gap_eV": 0.01, "onset_of_direct_absorption_at_10_per_μm_eV": 7.02, "direct_absorption_at_589_nm_per_μm": 0, "efficiency_of_an_ideal_solar_cell_0.5_μm_thick_by_direct_absorption_percent": 0.7}, "ground_state": {"method": "r²SCAN", "program": "dft", "energy_above_hull_meV_per_atom": 0, "magnetic_order": "ferromagnetic", "kind_of_order_is_decided_in_this_method": false}, "notes_on_the_results": {"notes": ["Every transition is moved up by 2.74 eV, which makes the least direct gap 3.58 eV, as in HSE06. That is also its band gap.", "The transition across r²SCAN's least direct gap, at the zone-boundary point k = (0.5, 0.5, 0.5), is forbidden or nearly so: its Kane energy 2|p|²/m is under 0.01 eV. No transition at that point up to 3.0 eV higher has a mean Kane energy of 1 eV.", "Some polarisation reaches 1 per μm at 3.58 eV, and each has done so by 4.57 eV. But they don't all reach it at once until 6.48 eV.", "Up to 11 eV, the mean ε₂, smoothed by 0.1 eV, has peaks of 0.63 at 7.2 eV and 0.85 at 8.7 eV.", "The shift exceeds the gap that it corrects, so the strength of the absorption near the edge is uncertain. Where that absorption is strong, the index is uncertain too, even at long wavelengths. In a magnet one shift for all transitions is crude, and those within an ion's own shell, which colour many such crystals, are missing. With Pu, spin–orbit coupling could lower the edge by anything from almost nothing to about 1.2 eV, and no value from this spectrum is corrected for that. If p, d or f levels of Pu form a band edge, spin–orbit coupling mixes them, which can brighten a weak or forbidden transition, though not one that parity forbids, and can shrink the spread between polarisations. r²SCAN misplaces the f levels of Pu, so the transitions from or to them are unreliable.", "The remaining notes are on the crystal's structure and ground state.", "The ground state's moments on plutonium are the spins alone, without the orbital moments that spin–orbit coupling brings. The real moments on plutonium, and their order, may be quite different, or they may vanish.", "The magnetic order is undecided, since the lowest states are too close to rank with confidence."]}, "run_times": {"this_property": ["HSE06 single point with band energies, 2 runs (24 atoms, 24 k-points, bands at 7 k-points, spin-polarised): 8.7 to 9.3 min each on 16 vCPUs (AMD EPYC).", "PBEsol+U single point, 2 runs (24 atoms, 12 k-points, spin-polarised): 28 to 56 s each on 4 vCPUs (Intel Xeon).", "PBEsol+U search for the lowest filling of the orbitals (24 atoms, 12 k-points, spin-polarised, light settings): 2.7 min on 4 vCPUs (Intel Xeon).", "r²SCAN single point with independent-particle optics, 2 runs (24 atoms, 120 k-points, spin-polarised): 94 s (1 k-point for the optics, 55 empty bands) and 17 min (94 empty bands, k·p interpolation between the k-points) on 16 vCPUs.", "Together these used 10 vCPU-hours."]}}